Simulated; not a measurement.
{"formula": "ErIrSn", "space_group": "P-62m", "property": "surface energy and work function", "of": {"face": "(0 0 0 1)", "terminations": ["Er3Ir, with Ir2Sn3 at 1.93 Å beneath it as cut", "Ir2Sn3, with Er3Ir at 1.93 Å beneath it as cut"]}, "method": {"name": "r²SCAN on a slab", "program": "our DFT code", "known_error": "In our r²SCAN tests, work functions were 0.2 eV too low on average and up to 0.7 (37 faces of 16 crystals), and five elements' mean surface energies within 21% of measurement; compounds' are untested."}, "notes": ["The surface stress is rough: in our test on one face of a metal, it went from 0.8 to 1.9 N/m with the mesh and the thickness.", "The cut breaks 18.7 Er–Sn (3.14 to 3.27 Å), 12.5 Er–Ir (2.97 Å) and 6.2 Ir–Sn (2.74 Å) bonds per nm², for the two new faces together.", "The slab's two sides differ, so its energy and stress are their means, and any pair of numbers is in the order of the terminations.", "The slab is bare and stoichiometric. A learned potential (PET-OMat) chose its cut and starting positions, from which r²SCAN relaxed it, with its middle held. A reconstruction may have been missed, and no other thickness was tried.", "The values leave out spin–orbit coupling.", "The remaining notes are on the crystal's structure and ground state.", "Er is calculated as trivalent, with its 4f electrons held in the core, so their moment and levels are left out. Its PAW file is pslibrary's, regenerated with an added f projector that was set by agreement with VASP.", "The ground state's values with spin–orbit coupling are our DFT code's without it, plus the changes that VASP finds in r²SCAN, since our DFT code can't add it with our PAW files that hold 4f electrons in the core."], "caution": "The crystal's structure or ground state is in some doubt; see the notes after the results.", "values": {"mean_surface_energy_J_per_m2": 1.6, "work_function_eV": [3.17, 4.61], "mean_tensile_surface_stress_averaged_over_directions_N_per_m": 0.7, "outer_atoms_move_out_from_slab_middle_A": [{"Er": -0.15, "Ir": -0.17}, {"Ir": -0.24, "Sn": 0.05}]}, "structure": {"cell": {"a": 7.452, "c": 3.853}, "sites": [["Er", "3f", 0.4044, 0, 0], ["Ir", "1a", 0, 0, 0], ["Ir", "2d", "1/3", "2/3", 0.5], ["Sn", "3g", 0.7379, 0, 0.5]], "relaxed_in": "r²SCAN", "starting_structure": "a calculated one from the Materials Project", "slab": {"atoms": 27, "thickness_A": 11.6, "surface_cell": {"a": 7.45, "b": 7.45, "gamma": 120.0}}}, "ground_state": {"method": "r²SCAN", "program": "our DFT code", "energy_above_hull_meV_per_atom": 0, "magnetic_order_without_4f_moments": "none"}, "notes_on_the_results": {"notes": ["The remaining notes are on the crystal's structure and ground state.", "Learned potentials relaxed some other structures of this formula and put them higher, and DFT didn't calculate them, so one may still be lower."]}, "run_times": {"this_property": ["The learned potential PET-OMat, first guess at the structure, which DFT may not use (9 atoms): 7 s on 4 vCPUs (AMD EPYC).", "The learned potential PET-OMat, screening and relaxations of candidate slabs, 3 runs (at most 112 atoms): from 28 s (1 face) to 2.9 min (11 faces) on 16 vCPUs, summing to 4.0 min.", "Our DFT code, r²SCAN relaxation in a fixed cell, 3 runs (cell with vacuum): from 35 s (27 atoms, 25 k-points, 5 steps) to 93 s (36 atoms, 25 k-points, 6 steps) on 16 vCPUs (AMD EPYC), summing to 2.8 min.", "Our DFT code, r²SCAN single point, 3 runs (cell with vacuum): from 35 s (18 atoms, 120 k-points) to 69 s (36 atoms, 49 k-points) on 16 vCPUs (AMD EPYC), summing to 2.3 min.", "Our DFT code, r²SCAN single point, 3 runs (9 atoms): from 38 s (1,088 k-points) to 2.5 min (1,225 k-points) on 4 vCPUs (AMD EPYC), summing to 5.1 min.", "Together these used 2.8 vCPU-hours.", "These runs were for 3 cuts of its faces together."]}}